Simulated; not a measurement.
{"material": "amorphous Hf₀.₅Y₀.₅O₁.₀₇N₀.₄₆ on 4H-SiC", "family": "amorphous insulators on GaN and silicon carbide", "design": {"channel": "4H-SiC", "host": "Hf", "guest": "Y", "share": 0.5, "nitrogen": 0.3}, "what": "one periodic stack of amorphous Hf₀.₅Y₀.₅O₁.₀₇N₀.₄₆ and 4H-SiC(0001), with two interfaces", "formula": "Hf19Y19C120H24N21O47Si120", "method": "Quenched from the melt with the learned potential PET-MAD, and partly relaxed in r²SCAN with the channel's inner planes held. The barriers use this stack's line-up, HSE06 edges for the channel, and dielectric-dependent PBE0 edges for the vibrating glass. The channel is two mirrored halves, whose backs are capped with hydrogen and face each other across a gap.", "check_against_measurements": {"summary": "Barriers for holes were compared with 18 photoemission values from three groups, mostly of simple oxides on GaN. A change of insulator within one group's values was 0.63 eV off, against 1.03 eV for predicting no change, but among the metal oxides alone it was hardly better than predicting no change. Barriers for electrons failed the same check (1.6 eV off, no better than no change), and oxynitrides, the interface's own dipole and the other properties are unchecked.", "properties": {"barrier for holes": {"bar": "missed, with an error in a change of 0.63 eV, where 0.5 was allowed and predicting no change gives 1.03", "least_change_taken_as_resolved": "0.65 eV"}}, "failed": {"barrier for electrons": "an error in a change of 1.63 eV, against a bar of 0.50 and 1.60 for predicting no change"}}, "known_limit": "Against 12 measured cases on GaN and SiC, ten of this method's conduction edges were within about 0.8 eV, as often high as low. MgO's was about 3 eV too low, and that of an oxide of Al and Ti 1.5 eV too high. So a change in the barrier for electrons between insulators was no better than predicting none.", "caveats": ["By our own rule, a cell is partly crystallised if its cations' strongest Bragg peak is over half a perfect crystal's. Glassy ones have 0.15 to 0.4 of it, and some lie between.", "The hybrid's gaps of these glasses can miss those of real films by about 2 eV either way. Silica's is 9.9 eV against a measured 8.9 (Afanas'ev and Stesmans, 2000), and MgO's barriers on GaN are 2.3 eV for holes and 0.1 for electrons, against a measured 1.2 and 2.8 (Supardan and colleagues, 2019)."], "against_photoemission": "This very pair wasn't compared. In the check's Al₂Hf₂O₇ on 4H-SiC, the insulator's conduction edge over the channel's valence edge is 0.24 eV below one group's measured value, and the barrier for holes is 1.01 eV above one group's measured value. In the check's HfO₂ on 4H-SiC, the insulator's conduction edge over the channel's valence edge is 0.23 eV above one group's measured value, and the barrier for holes is 0.57 eV above one group's measured value. Nitrogen moves the valence edge, and this design may miss by another amount.", "quench_ps": 13.8, "partly_crystallised": false, "strongest_bragg_peak_of_the_cations": 0.424, "barriers_ev": {"electrons": 0.303, "holes": 0.737}, "r2scan_gap_at_one_k_point_ev": 1.278, "largest_force_left_ev_angstrom": 0.31, "structure_from_learned_potential": {"lattice_angstrom": [[9.228, 5.328, 0.0], [-9.228, 5.328, 0.0], [0.0, 0.0, 44.495]], "sites_fractional": [["Si", 0.9991, 0.5096, 0.6184], ["Si", 0.1635, 0.841, 0.6157], ["Si", 0.9988, 0.0045, 0.6129], ["Si", 0.1621, 0.3368, 0.6154], ["Si", 0.3294, 0.6767, 0.6159], ["Si", 0.3341, 0.1745, 0.6186], ["Si", 0.5009, 0.5087, 0.6183], ["Si", 0.6677, 0.8425, 0.6162], ["Si", 0.4982, 0.0061, 0.6076], ["Si", 0.6668, 0.3438, 0.6186], ["Si", 0.832, 0.6742, 0.6186], ["Si", 0.831, 0.1738, 0.6169], ["C", 0.1636, 0.673, 0.6017], ["C", 0.3319, 0.0067, 0.6016], ["C", 0.1676, 0.1721, 0.6017], ["C", 0.3314, 0.507, 0.6029], ["C", 0.499, 0.8387, 0.6012], ["C", 0.5004, 0.34, 0.603], ["C", 0.6661, 0.6741, 0.6023], ["C", 0.833, 0.0085, 0.6016], ["C", 0.6652, 0.1747, 0.6023], ["C", 0.8323, 0.5057, 0.603], ["C", 0.9975, 0.8374, 0.6013], ["C", 0.9967, 0.34, 0.6025], ["Si", 0.1651, 0.6667, 0.5596], ["Si", 0.3326, 0.0014, 0.5586], ["Si", 0.1672, 0.1677, 0.5592], ["Si", 0.3332, 0.5011, 0.5601], ["Si", 0.4996, 0.833, 0.5584], ["Si", 0.5005, 0.3352, 0.5604], ["Si", 0.6667, 0.6673, 0.5601], ["Si", 0.8339, 0.0013, 0.5591], ["Si", 0.6672, 0.1693, 0.5589], ["Si", 0.8329, 0.5012, 0.5604], ["Si", 0.9987, 0.833, 0.5592], ["Si", 0.9994, 0.3349, 0.5599], ["C", 0.1667, 0.5, 0.5453], ["C", 0.3333, 0.8333, 0.5453], ["C", 0.1667, 1.0, 0.5453], ["C", 0.3333, 0.3333, 0.5453], ["C", 0.5, 0.6667, 0.5453], ["C", 0.5, 0.1667, 0.5453], ["C", 0.6667, 0.5, 0.5453], ["C", 0.8333, 0.8333, 0.5453], ["C", 0.6667, 1.0, 0.5453], ["C", 0.8333, 0.3333, 0.5453], ["C", 0.0, 0.6667, 0.5453], ["C", 0.0, 0.1667, 0.5453], ["Si", 0.1667, 0.5, 0.5027], ["Si", 0.3333, 0.8333, 0.5027], ["Si", 0.1667, 1.0, 0.5027], ["Si", 0.3333, 0.3333, 0.5027], ["Si", 0.5, 0.6667, 0.5027], ["Si", 0.5, 0.1667, 0.5027], ["Si", 0.6667, 0.5, 0.5027], ["Si", 0.8333, 0.8333, 0.5027], ["Si", 0.6667, 1.0, 0.5027], ["Si", 0.8333, 0.3333, 0.5027], ["Si", 0.0, 0.6667, 0.5027], ["Si", 0.0, 0.1667, 0.5027], ["C", 0.1667, 0.6667, 0.4885], ["C", 0.3333, 0.0, 0.4885], ["C", 0.1667, 0.1667, 0.4885], ["C", 0.3333, 0.5, 0.4885], ["C", 0.5, 0.8333, 0.4885], ["C", 0.5, 0.3333, 0.4885], ["C", 0.6667, 0.6667, 0.4885], ["C", 0.8333, 0.0, 0.4885], ["C", 0.6667, 0.1667, 0.4885], ["C", 0.8333, 0.5, 0.4885], ["C", 0.0, 0.8333, 0.4885], ["C", 0.0, 0.3333, 0.4885], ["Si", 0.1667, 0.6667, 0.4461], ["Si", 0.3333, 0.0, 0.4461], ["Si", 0.1667, 0.1667, 0.4461], ["Si", 0.3333, 0.5, 0.4461], ["Si", 0.5, 0.8333, 0.4461], ["Si", 0.5, 0.3333, 0.4461], ["Si", 0.6667, 0.6667, 0.4461], ["Si", 0.8333, 0.0, 0.4461], ["Si", 0.6667, 0.1667, 0.4461], ["Si", 0.8333, 0.5, 0.4461], ["Si", 0.0, 0.8333, 0.4461], ["Si", 0.0, 0.3333, 0.4461], ["C", 1.0, 0.5, 0.4321], ["C", 0.1667, 0.8333, 0.4321], ["C", 0.0, 0.0, 0.4321], ["C", 0.1667, 0.3333, 0.4321], ["C", 0.3333, 0.6667, 0.4321], ["C", 0.3333, 0.1667, 0.4321], ["C", 0.5, 0.5, 0.4321], ["C", 0.6667, 0.8333, 0.4321], ["C", 0.5, 1.0, 0.4321], ["C", 0.6667, 0.3333, 0.4321], ["C", 0.8333, 0.6667, 0.4321], ["C", 0.8333, 0.1667, 0.4321], ["Si", 1.0, 0.5, 0.3895], ["Si", 0.1667, 0.8333, 0.3895], ["Si", 0.0, 0.0, 0.3895], ["Si", 0.1667, 0.3333, 0.3895], ["Si", 0.3333, 0.6667, 0.3895], ["Si", 0.3333, 0.1667, 0.3895], ["Si", 0.5, 0.5, 0.3895], ["Si", 0.6667, 0.8333, 0.3895], ["Si", 0.5, 1.0, 0.3895], ["Si", 0.6667, 0.3333, 0.3895], ["Si", 0.8333, 0.6667, 0.3895], ["Si", 0.8333, 0.1667, 0.3895], ["C", 0.1667, 0.6667, 0.3754], ["C", 0.3333, 0.0, 0.3754], ["C", 0.1667, 0.1667, 0.3754], ["C", 0.3333, 0.5, 0.3754], ["C", 0.5, 0.8333, 0.3754], ["C", 0.5, 0.3333, 0.3754], ["C", 0.6667, 0.6667, 0.3754], ["C", 0.8333, 0.0, 0.3754], ["C", 0.6667, 0.1667, 0.3754], ["C", 0.8333, 0.5, 0.3754], ["C", 0.0, 0.8333, 0.3754], ["C", 0.0, 0.3333, 0.3754], ["H", 0.1667, 0.6667, 0.3513], ["H", 0.3333, 0.0, 0.3513], ["H", 0.1667, 0.1667, 0.3513], ["H", 0.3333, 0.5, 0.3513], ["H", 0.5, 0.8333, 0.3513], ["H", 0.5, 0.3333, 0.3513], ["H", 0.6667, 0.6667, 0.3513], ["H", 0.8333, 0.0, 0.3513], ["H", 0.6667, 0.1667, 0.3513], ["H", 0.8333, 0.5, 0.3513], ["H", 0.0, 0.8333, 0.3513], ["H", 0.0, 0.3333, 0.3513], ["Si", 0.9992, 0.4945, 0.0003], ["Si", 0.1596, 0.8291, 0.9986], ["Si", 0.0069, 0.0095, 0.9999], ["Si", 0.1776, 0.3369, 0.0021], ["Si", 0.3306, 0.6644, 0.9989], ["Si", 0.3373, 0.1705, 0.9976], ["Si", 0.5103, 0.5039, 0.0001], ["Si", 0.6754, 0.835, 0.9971], ["Si", 0.4956, 0.9932, 0.9981], ["Si", 0.6674, 0.3289, 0.0002], ["Si", 0.8338, 0.6628, 0.0011], ["Si", 0.8319, 0.1636, 0.0008], ["C", 0.1643, 0.6645, 0.014], ["C", 0.3312, 0.9985, 0.012], ["C", 0.1737, 0.1695, 0.0147], ["C", 0.3418, 0.5042, 0.0141], ["C", 0.5021, 0.831, 0.0123], ["C", 0.5035, 0.3338, 0.0136], ["C", 0.671, 0.6684, 0.0142], ["C", 0.8363, 0.0011, 0.014], ["C", 0.6635, 0.1617, 0.0137], ["C", 0.8338, 0.4959, 0.0142], ["C", 0.998, 0.8348, 0.0136], ["C", 0.0035, 0.3309, 0.0138], ["Si", 0.1664, 0.6666, 0.0563], ["Si", 0.3329, 0.9997, 0.0555], ["Si", 0.168, 0.1668, 0.0568], ["Si", 0.3355, 0.5014, 0.0567], ["Si", 0.5005, 0.833, 0.0555], ["Si", 0.5003, 0.3332, 0.0564], ["Si", 0.6672, 0.6674, 0.0566], ["Si", 0.8335, 0.9997, 0.0564], ["Si", 0.6654, 0.1652, 0.0564], ["Si", 0.8334, 0.4993, 0.0568], ["Si", 0.9996, 0.8338, 0.0563], ["Si", 0.0006, 0.3329, 0.0567], ["C", 0.1667, 0.5, 0.0706], ["C", 0.3333, 0.8333, 0.0706], ["C", 0.1667, 1.0, 0.0706], ["C", 0.3333, 0.3333, 0.0706], ["C", 0.5, 0.6667, 0.0706], ["C", 0.5, 0.1667, 0.0706], ["C", 0.6667, 0.5, 0.0706], ["C", 0.8333, 0.8333, 0.0706], ["C", 0.6667, 1.0, 0.0706], ["C", 0.8333, 0.3333, 0.0706], ["C", 0.0, 0.6667, 0.0706], ["C", 0.0, 0.1667, 0.0706], ["Si", 0.1667, 0.5, 0.1132], ["Si", 0.3333, 0.8333, 0.1132], ["Si", 0.1667, 1.0, 0.1132], ["Si", 0.3333, 0.3333, 0.1132], ["Si", 0.5, 0.6667, 0.1132], ["Si", 0.5, 0.1667, 0.1132], ["Si", 0.6667, 0.5, 0.1132], ["Si", 0.8333, 0.8333, 0.1132], ["Si", 0.6667, 1.0, 0.1132], ["Si", 0.8333, 0.3333, 0.1132], ["Si", 0.0, 0.6667, 0.1132], ["Si", 0.0, 0.1667, 0.1132], ["C", 0.1667, 0.6667, 0.1273], ["C", 0.3333, 0.0, 0.1273], ["C", 0.1667, 0.1667, 0.1273], ["C", 0.3333, 0.5, 0.1273], ["C", 0.5, 0.8333, 0.1273], ["C", 0.5, 0.3333, 0.1273], ["C", 0.6667, 0.6667, 0.1273], ["C", 0.8333, 0.0, 0.1273], ["C", 0.6667, 0.1667, 0.1273], ["C", 0.8333, 0.5, 0.1273], ["C", 0.0, 0.8333, 0.1273], ["C", 0.0, 0.3333, 0.1273], ["Si", 0.1667, 0.6667, 0.1698], ["Si", 0.3333, 0.0, 0.1698], ["Si", 0.1667, 0.1667, 0.1698], ["Si", 0.3333, 0.5, 0.1698], ["Si", 0.5, 0.8333, 0.1698], ["Si", 0.5, 0.3333, 0.1698], ["Si", 0.6667, 0.6667, 0.1698], ["Si", 0.8333, 0.0, 0.1698], ["Si", 0.6667, 0.1667, 0.1698], ["Si", 0.8333, 0.5, 0.1698], ["Si", 0.0, 0.8333, 0.1698], ["Si", 0.0, 0.3333, 0.1698], ["C", 1.0, 0.5, 0.1838], ["C", 0.1667, 0.8333, 0.1838], ["C", 0.0, 0.0, 0.1838], ["C", 0.1667, 0.3333, 0.1838], ["C", 0.3333, 0.6667, 0.1838], ["C", 0.3333, 0.1667, 0.1838], ["C", 0.5, 0.5, 0.1838], ["C", 0.6667, 0.8333, 0.1838], ["C", 0.5, 1.0, 0.1838], ["C", 0.6667, 0.3333, 0.1838], ["C", 0.8333, 0.6667, 0.1838], ["C", 0.8333, 0.1667, 0.1838], ["Si", 1.0, 0.5, 0.2263], ["Si", 0.1667, 0.8333, 0.2263], ["Si", 0.0, 0.0, 0.2263], ["Si", 0.1667, 0.3333, 0.2263], ["Si", 0.3333, 0.6667, 0.2263], ["Si", 0.3333, 0.1667, 0.2263], ["Si", 0.5, 0.5, 0.2263], ["Si", 0.6667, 0.8333, 0.2263], ["Si", 0.5, 1.0, 0.2263], ["Si", 0.6667, 0.3333, 0.2263], ["Si", 0.8333, 0.6667, 0.2263], ["Si", 0.8333, 0.1667, 0.2263], ["C", 0.1667, 0.6667, 0.2405], ["C", 0.3333, 0.0, 0.2405], ["C", 0.1667, 0.1667, 0.2405], ["C", 0.3333, 0.5, 0.2405], ["C", 0.5, 0.8333, 0.2405], ["C", 0.5, 0.3333, 0.2405], ["C", 0.6667, 0.6667, 0.2405], ["C", 0.8333, 0.0, 0.2405], ["C", 0.6667, 0.1667, 0.2405], ["C", 0.8333, 0.5, 0.2405], ["C", 0.0, 0.8333, 0.2405], ["C", 0.0, 0.3333, 0.2405], ["H", 0.1667, 0.6667, 0.2646], ["H", 0.3333, 0.0, 0.2646], ["H", 0.1667, 0.1667, 0.2646], ["H", 0.3333, 0.5, 0.2646], ["H", 0.5, 0.8333, 0.2646], ["H", 0.5, 0.3333, 0.2646], ["H", 0.6667, 0.6667, 0.2646], ["H", 0.8333, 0.0, 0.2646], ["H", 0.6667, 0.1667, 0.2646], ["H", 0.8333, 0.5, 0.2646], ["H", 0.0, 0.8333, 0.2646], ["H", 0.0, 0.3333, 0.2646], ["O", 0.0244, 0.0339, 0.9632], ["O", 0.7469, 0.3521, 0.9036], ["Hf", 0.9154, 0.3674, 0.8716], ["O", 0.9877, 0.9947, 0.7779], ["N", 0.4516, 0.9258, 0.7997], ["O", 0.1029, 0.34, 0.7635], ["Y", 0.2633, 0.5122, 0.8711], ["O", 0.3316, 0.1175, 0.7763], ["Y", 0.2523, 0.9938, 0.9304], ["O", 0.1695, 0.8813, 0.8432], ["O", 0.6142, 0.7839, 0.7787], ["N", 0.7124, 0.1909, 0.8515], ["N", 0.8189, 0.6541, 0.7762], ["Y", 0.3097, 0.5127, 0.6781], ["O", 0.4461, 0.1041, 0.8992], ["O", 0.4226, 0.5318, 0.834], ["O", 0.8123, 0.8305, 0.7276], ["Y", 0.6807, 0.7206, 0.683], ["N", 0.6771, 0.5216, 0.7122], ["O", 0.0617, 0.3423, 0.8482], ["N", 0.3089, 0.653, 0.9605], ["O", 0.3079, 0.702, 0.8455], ["O", 0.6714, 0.3258, 0.9625], ["Y", 0.4251, 0.3199, 0.8093], ["Hf", 0.9871, 0.7395, 0.8675], ["N", 0.0058, 0.68, 0.7162], ["O", 0.6104, 0.4334, 0.843], ["N", 0.8805, 0.1547, 0.8983], ["O", 0.0589, 0.9386, 0.8981], ["N", 0.487, 0.6464, 0.7205], ["Y", 0.8088, 0.8593, 0.8082], ["O", 0.206, 0.5687, 0.7153], ["Y", 0.6148, 0.6204, 0.8671], ["Hf", 0.7016, 0.4839, 0.9329], ["Y", 0.0892, 0.1299, 0.8719], ["O", 0.4903, 0.9853, 0.9605], ["O", 0.4539, 0.6085, 0.9006], ["Y", 0.8899, 0.8453, 0.9378], ["N", 0.8364, 0.6803, 0.6562], ["Hf", 0.4846, 0.3379, 0.6825], ["Y", 0.866, 0.0499, 0.7447], ["O", 0.5717, 0.9415, 0.897], ["O", 0.1172, 0.0011, 0.7195], ["O", 0.6235, 0.8234, 0.8429], ["Y", 0.4651, 0.8259, 0.7439], ["Y", 0.3753, 0.909, 0.867], ["Y", 0.1203, 0.1419, 0.6812], ["Y", 0.5049, 0.7776, 0.9338], ["O", 0.1507, 0.3273, 0.6519], ["Y", 0.0393, 0.2179, 0.8054], ["O", 0.2076, 0.3048, 0.9041], ["O", 0.6725, 0.3488, 0.656], ["O", 0.6667, 0.8631, 0.6516], ["Hf", 0.8544, 0.5421, 0.6855], ["O", 0.2026, 0.3497, 0.9651], ["N", 0.4748, 0.4439, 0.7665], ["N", 0.131, 0.8116, 0.9605], ["N", 0.6966, 0.8357, 0.9591], ["Hf", 0.3274, 0.0897, 0.7319], ["N", 0.8308, 0.7201, 0.8412], ["O", 0.1324, 0.794, 0.7745], ["O", 0.0723, 0.4808, 0.9044], ["O", 0.531, 0.5052, 0.9618], ["O", 0.8261, 0.168, 0.9638], ["Hf", 0.7401, 0.0247, 0.8671], ["O", 0.8233, 0.6428, 0.9638], ["Hf", 0.1462, 0.6509, 0.939], ["O", 0.8084, 0.1755, 0.6524], ["O", 0.3329, 0.9093, 0.7229], ["Hf", 0.7958, 0.5334, 0.8152], ["Hf", 0.9848, 0.8124, 0.7464], ["O", 0.0036, 0.5254, 0.6552], ["Y", 0.2029, 0.7567, 0.687], ["N", 0.3308, 0.1764, 0.6562], ["Hf", 0.3602, 0.3593, 0.9364], ["Hf", 0.4387, 0.7148, 0.8117], ["Y", 0.6611, 0.1374, 0.931], ["Hf", 0.5704, 0.2649, 0.8715], ["O", 0.6621, 0.0163, 0.7237], ["N", 0.6814, 0.3305, 0.7898], ["N", 0.5016, 0.5148, 0.6564], ["Y", 0.0505, 0.5309, 0.7481], ["O", 0.1701, 0.8612, 0.6511], ["O", 0.8115, 0.6534, 0.9031], ["O", 0.2271, 0.7908, 0.903], ["O", 0.328, 0.6959, 0.6523], ["O", 0.9384, 0.166, 0.7037], ["Hf", 0.6373, 0.6371, 0.7501], ["Hf", 0.3127, 0.4545, 0.7448], ["O", 0.5272, 0.3977, 0.9041], ["O", 0.7986, 0.1103, 0.79], ["Hf", 0.6691, 0.3698, 0.7424], ["O", 0.3137, 0.6265, 0.7747], ["N", 0.8413, 0.3721, 0.7205], ["Y", 0.0193, 0.2916, 0.9364], ["N", 0.3443, 0.1916, 0.9588], ["N", 0.3059, 0.32, 0.7086], ["O", 0.4453, 0.1341, 0.8366], ["O", 0.2125, 0.2072, 0.8298], ["Hf", 0.7639, 0.1856, 0.6956], ["O", 0.9905, 0.4764, 0.9628], ["Hf", 0.2679, 0.9411, 0.8023], ["N", 0.9415, 0.543, 0.8478], ["O", 0.9069, 0.0382, 0.8415], ["N", 0.5283, 0.213, 0.7151], ["Hf", 0.6388, 0.1372, 0.8065]]}, "structure_after_r2scan": {"lattice_angstrom": [[9.228, 5.328, 0.0], [-9.228, 5.328, 0.0], [0.0, 0.0, 44.495]], "sites_fractional": [["Si", 0.0019, 0.5038, 0.6179], ["Si", 0.1679, 0.8363, 0.6164], ["Si", 0.9996, 0.9995, 0.6074], ["Si", 0.1619, 0.3299, 0.6166], ["Si", 0.3305, 0.6685, 0.6167], ["Si", 0.3385, 0.1685, 0.6182], ["Si", 0.5025, 0.5013, 0.6191], ["Si", 0.6679, 0.8349, 0.6173], ["Si", 0.4995, 0.0013, 0.6082], ["Si", 0.6685, 0.3385, 0.6175], ["Si", 0.8333, 0.6668, 0.6194], ["Si", 0.8316, 0.1698, 0.6171], ["C", 0.1663, 0.669, 0.602], ["C", 0.3332, 0.0015, 0.6012], ["C", 0.1687, 0.1668, 0.6018], ["C", 0.332, 0.5, 0.6035], ["C", 0.5004, 0.8337, 0.6021], ["C", 0.5017, 0.3355, 0.6025], ["C", 0.6676, 0.6688, 0.603], ["C", 0.8329, 0.0031, 0.6022], ["C", 0.6665, 0.1696, 0.602], ["C", 0.835, 0.5018, 0.6028], ["C", 0.9994, 0.8324, 0.6019], ["C", 0.9983, 0.3345, 0.6027], ["Si", 0.1661, 0.6663, 0.5598], ["Si", 0.3332, 0.0004, 0.5587], ["Si", 0.1679, 0.1675, 0.5588], ["Si", 0.3329, 0.4999, 0.5605], ["Si", 0.4995, 0.832, 0.5589], ["Si", 0.5009, 0.3344, 0.5603], ["Si", 0.6667, 0.666, 0.5605], ["Si", 0.833, 0.0004, 0.5588], ["Si", 0.6671, 0.1685, 0.5589], ["Si", 0.833, 0.5004, 0.5604], ["Si", 0.9991, 0.8315, 0.5589], ["Si", 0.9998, 0.3342, 0.5601], ["C", 0.1667, 0.5, 0.5453], ["C", 0.3333, 0.8333, 0.5453], ["C", 0.1667, 1.0, 0.5453], ["C", 0.3333, 0.3333, 0.5453], ["C", 0.5, 0.6667, 0.5453], ["C", 0.5, 0.1667, 0.5453], ["C", 0.6667, 0.5, 0.5453], ["C", 0.8333, 0.8333, 0.5453], ["C", 0.6667, 1.0, 0.5453], ["C", 0.8333, 0.3333, 0.5453], ["C", 0.0, 0.6667, 0.5453], ["C", 0.0, 0.1667, 0.5453], ["Si", 0.1667, 0.5, 0.5027], ["Si", 0.3333, 0.8333, 0.5027], ["Si", 0.1667, 1.0, 0.5027], ["Si", 0.3333, 0.3333, 0.5027], ["Si", 0.5, 0.6667, 0.5027], ["Si", 0.5, 0.1667, 0.5027], ["Si", 0.6667, 0.5, 0.5027], ["Si", 0.8333, 0.8333, 0.5027], ["Si", 0.6667, 1.0, 0.5027], ["Si", 0.8333, 0.3333, 0.5027], ["Si", 0.0, 0.6667, 0.5027], ["Si", 0.0, 0.1667, 0.5027], ["C", 0.1667, 0.6667, 0.4885], ["C", 0.3333, 0.0, 0.4885], ["C", 0.1667, 0.1667, 0.4885], ["C", 0.3333, 0.5, 0.4885], ["C", 0.5, 0.8333, 0.4885], ["C", 0.5, 0.3333, 0.4885], ["C", 0.6667, 0.6667, 0.4885], ["C", 0.8333, 0.0, 0.4885], ["C", 0.6667, 0.1667, 0.4885], ["C", 0.8333, 0.5, 0.4885], ["C", 0.0, 0.8333, 0.4885], ["C", 0.0, 0.3333, 0.4885], ["Si", 0.1667, 0.6667, 0.4461], ["Si", 0.3333, 0.0, 0.4461], ["Si", 0.1667, 0.1667, 0.4461], ["Si", 0.3333, 0.5, 0.4461], ["Si", 0.5, 0.8333, 0.4461], ["Si", 0.5, 0.3333, 0.4461], ["Si", 0.6667, 0.6667, 0.4461], ["Si", 0.8333, 0.0, 0.4461], ["Si", 0.6667, 0.1667, 0.4461], ["Si", 0.8333, 0.5, 0.4461], ["Si", 0.0, 0.8333, 0.4461], ["Si", 0.0, 0.3333, 0.4461], ["C", 1.0, 0.5, 0.4321], ["C", 0.1667, 0.8333, 0.4321], ["C", 0.0, 0.0, 0.4321], ["C", 0.1667, 0.3333, 0.4321], ["C", 0.3333, 0.6667, 0.4321], ["C", 0.3333, 0.1667, 0.4321], ["C", 0.5, 0.5, 0.4321], ["C", 0.6667, 0.8333, 0.4321], ["C", 0.5, 1.0, 0.4321], ["C", 0.6667, 0.3333, 0.4321], ["C", 0.8333, 0.6667, 0.4321], ["C", 0.8333, 0.1667, 0.4321], ["Si", 1.0, 0.5, 0.3895], ["Si", 0.1667, 0.8333, 0.3895], ["Si", 0.0, 0.0, 0.3895], ["Si", 0.1667, 0.3333, 0.3895], ["Si", 0.3333, 0.6667, 0.3895], ["Si", 0.3333, 0.1667, 0.3895], ["Si", 0.5, 0.5, 0.3895], ["Si", 0.6667, 0.8333, 0.3895], ["Si", 0.5, 1.0, 0.3895], ["Si", 0.6667, 0.3333, 0.3895], ["Si", 0.8333, 0.6667, 0.3895], ["Si", 0.8333, 0.1667, 0.3895], ["C", 0.1667, 0.6667, 0.3754], ["C", 0.3333, 0.0, 0.3754], ["C", 0.1667, 0.1667, 0.3754], ["C", 0.3333, 0.5, 0.3754], ["C", 0.5, 0.8333, 0.3754], ["C", 0.5, 0.3333, 0.3754], ["C", 0.6667, 0.6667, 0.3754], ["C", 0.8333, 0.0, 0.3754], ["C", 0.6667, 0.1667, 0.3754], ["C", 0.8333, 0.5, 0.3754], ["C", 0.0, 0.8333, 0.3754], ["C", 0.0, 0.3333, 0.3754], ["H", 0.1667, 0.6667, 0.3513], ["H", 0.3333, 0.0, 0.3513], ["H", 0.1667, 0.1667, 0.3513], ["H", 0.3333, 0.5, 0.3513], ["H", 0.5, 0.8333, 0.3513], ["H", 0.5, 0.3333, 0.3513], ["H", 0.6667, 0.6667, 0.3513], ["H", 0.8333, 0.0, 0.3513], ["H", 0.6667, 0.1667, 0.3513], ["H", 0.8333, 0.5, 0.3513], ["H", 0.0, 0.8333, 0.3513], ["H", 0.0, 0.3333, 0.3513], ["Si", 0.9923, 0.494, 0.9999], ["Si", 0.1573, 0.8249, 0.9978], ["Si", 0.0041, 0.0066, 0.0001], ["Si", 0.179, 0.337, 0.0004], ["Si", 0.33, 0.6648, 0.9996], ["Si", 0.3345, 0.1658, 0.9985], ["Si", 0.5025, 0.5036, 0.001], ["Si", 0.6747, 0.8383, 0.9971], ["Si", 0.4951, 0.9944, 0.9991], ["Si", 0.6613, 0.3277, 0.0017], ["Si", 0.8274, 0.6589, 0.9999], ["Si", 0.8355, 0.1671, 0.0005], ["C", 0.1609, 0.662, 0.0136], ["C", 0.3287, 0.9951, 0.0127], ["C", 0.1706, 0.1679, 0.0145], ["C", 0.337, 0.5035, 0.0149], ["C", 0.5012, 0.8317, 0.0128], ["C", 0.4985, 0.3335, 0.0143], ["C", 0.6682, 0.6688, 0.0138], ["C", 0.8361, 0.0024, 0.0142], ["C", 0.6646, 0.1623, 0.0138], ["C", 0.8299, 0.4954, 0.0147], ["C", 0.9953, 0.8316, 0.0126], ["C", 0.0046, 0.334, 0.013], ["Si", 0.1655, 0.6659, 0.0562], ["Si", 0.332, 0.9987, 0.0557], ["Si", 0.1676, 0.1668, 0.0566], ["Si", 0.3341, 0.5008, 0.0568], ["Si", 0.5006, 0.8329, 0.0557], ["Si", 0.4992, 0.3332, 0.0566], ["Si", 0.667, 0.6676, 0.0563], ["Si", 0.8334, 0.9999, 0.0563], ["Si", 0.6659, 0.1651, 0.0564], ["Si", 0.833, 0.4995, 0.0569], ["Si", 0.999, 0.8331, 0.0559], ["Si", 0.0014, 0.3337, 0.0562], ["C", 0.1667, 0.5, 0.0706], ["C", 0.3333, 0.8333, 0.0706], ["C", 0.1667, 1.0, 0.0706], ["C", 0.3333, 0.3333, 0.0706], ["C", 0.5, 0.6667, 0.0706], ["C", 0.5, 0.1667, 0.0706], ["C", 0.6667, 0.5, 0.0706], ["C", 0.8333, 0.8333, 0.0706], ["C", 0.6667, 1.0, 0.0706], ["C", 0.8333, 0.3333, 0.0706], ["C", 0.0, 0.6667, 0.0706], ["C", 0.0, 0.1667, 0.0706], ["Si", 0.1667, 0.5, 0.1132], ["Si", 0.3333, 0.8333, 0.1132], ["Si", 0.1667, 1.0, 0.1132], ["Si", 0.3333, 0.3333, 0.1132], ["Si", 0.5, 0.6667, 0.1132], ["Si", 0.5, 0.1667, 0.1132], ["Si", 0.6667, 0.5, 0.1132], ["Si", 0.8333, 0.8333, 0.1132], ["Si", 0.6667, 1.0, 0.1132], ["Si", 0.8333, 0.3333, 0.1132], ["Si", 0.0, 0.6667, 0.1132], ["Si", 0.0, 0.1667, 0.1132], ["C", 0.1667, 0.6667, 0.1273], ["C", 0.3333, 0.0, 0.1273], ["C", 0.1667, 0.1667, 0.1273], ["C", 0.3333, 0.5, 0.1273], ["C", 0.5, 0.8333, 0.1273], ["C", 0.5, 0.3333, 0.1273], ["C", 0.6667, 0.6667, 0.1273], ["C", 0.8333, 0.0, 0.1273], ["C", 0.6667, 0.1667, 0.1273], ["C", 0.8333, 0.5, 0.1273], ["C", 0.0, 0.8333, 0.1273], ["C", 0.0, 0.3333, 0.1273], ["Si", 0.1667, 0.6667, 0.1698], ["Si", 0.3333, 0.0, 0.1698], ["Si", 0.1667, 0.1667, 0.1698], ["Si", 0.3333, 0.5, 0.1698], ["Si", 0.5, 0.8333, 0.1698], ["Si", 0.5, 0.3333, 0.1698], ["Si", 0.6667, 0.6667, 0.1698], ["Si", 0.8333, 0.0, 0.1698], ["Si", 0.6667, 0.1667, 0.1698], ["Si", 0.8333, 0.5, 0.1698], ["Si", 0.0, 0.8333, 0.1698], ["Si", 0.0, 0.3333, 0.1698], ["C", 1.0, 0.5, 0.1838], ["C", 0.1667, 0.8333, 0.1838], ["C", 0.0, 0.0, 0.1838], ["C", 0.1667, 0.3333, 0.1838], ["C", 0.3333, 0.6667, 0.1838], ["C", 0.3333, 0.1667, 0.1838], ["C", 0.5, 0.5, 0.1838], ["C", 0.6667, 0.8333, 0.1838], ["C", 0.5, 1.0, 0.1838], ["C", 0.6667, 0.3333, 0.1838], ["C", 0.8333, 0.6667, 0.1838], ["C", 0.8333, 0.1667, 0.1838], ["Si", 1.0, 0.5, 0.2263], ["Si", 0.1667, 0.8333, 0.2263], ["Si", 0.0, 0.0, 0.2263], ["Si", 0.1667, 0.3333, 0.2263], ["Si", 0.3333, 0.6667, 0.2263], ["Si", 0.3333, 0.1667, 0.2263], ["Si", 0.5, 0.5, 0.2263], ["Si", 0.6667, 0.8333, 0.2263], ["Si", 0.5, 1.0, 0.2263], ["Si", 0.6667, 0.3333, 0.2263], ["Si", 0.8333, 0.6667, 0.2263], ["Si", 0.8333, 0.1667, 0.2263], ["C", 0.1667, 0.6667, 0.2405], ["C", 0.3333, 0.0, 0.2405], ["C", 0.1667, 0.1667, 0.2405], ["C", 0.3333, 0.5, 0.2405], ["C", 0.5, 0.8333, 0.2405], ["C", 0.5, 0.3333, 0.2405], ["C", 0.6667, 0.6667, 0.2405], ["C", 0.8333, 0.0, 0.2405], ["C", 0.6667, 0.1667, 0.2405], ["C", 0.8333, 0.5, 0.2405], ["C", 0.0, 0.8333, 0.2405], ["C", 0.0, 0.3333, 0.2405], ["H", 0.1667, 0.6667, 0.2646], ["H", 0.3333, 0.0, 0.2646], ["H", 0.1667, 0.1667, 0.2646], ["H", 0.3333, 0.5, 0.2646], ["H", 0.5, 0.8333, 0.2646], ["H", 0.5, 0.3333, 0.2646], ["H", 0.6667, 0.6667, 0.2646], ["H", 0.8333, 0.0, 0.2646], ["H", 0.6667, 0.1667, 0.2646], ["H", 0.8333, 0.5, 0.2646], ["H", 0.0, 0.8333, 0.2646], ["H", 0.0, 0.3333, 0.2646], ["O", 0.0175, 0.0271, 0.9632], ["O", 0.7845, 0.2998, 0.9054], ["Hf", 0.9427, 0.3388, 0.8708], ["O", 0.0034, 0.9589, 0.7773], ["N", 0.4675, 0.8846, 0.8024], ["O", 0.1105, 0.3062, 0.7633], ["Y", 0.2827, 0.4594, 0.8705], ["O", 0.3575, 0.0816, 0.7766], ["Y", 0.2951, 0.9828, 0.9332], ["O", 0.1932, 0.8497, 0.8428], ["O", 0.6307, 0.7488, 0.7795], ["N", 0.7406, 0.1499, 0.8537], ["N", 0.8319, 0.6166, 0.7765], ["Y", 0.3138, 0.4921, 0.6795], ["O", 0.478, 0.0588, 0.9003], ["O", 0.448, 0.4879, 0.8347], ["O", 0.8222, 0.796, 0.7286], ["Y", 0.6837, 0.7026, 0.6842], ["N", 0.6843, 0.4912, 0.7123], ["O", 0.0784, 0.2917, 0.8495], ["N", 0.3131, 0.6544, 0.9611], ["O", 0.3333, 0.658, 0.8479], ["O", 0.656, 0.3215, 0.965], ["Y", 0.4515, 0.2841, 0.8105], ["Hf", 0.0186, 0.7076, 0.8689], ["N", 0.0113, 0.6473, 0.7162], ["O", 0.6394, 0.3931, 0.845], ["N", 0.8947, 0.051, 0.9014], ["O", 0.0885, 0.9076, 0.8987], ["N", 0.4949, 0.6137, 0.7221], ["Y", 0.8275, 0.8151, 0.8085], ["O", 0.2236, 0.5577, 0.7168], ["Y", 0.6416, 0.5753, 0.8685], ["Hf", 0.7752, 0.4543, 0.9341], ["Y", 0.1095, 0.0828, 0.8707], ["O", 0.4883, 0.9891, 0.9618], ["O", 0.4664, 0.5394, 0.9013], ["Y", 0.9139, 0.8399, 0.9353], ["N", 0.8438, 0.6695, 0.6571], ["Hf", 0.4957, 0.3193, 0.6826], ["Y", 0.8702, 0.0128, 0.7459], ["O", 0.579, 0.8705, 0.8961], ["O", 0.1321, 0.9686, 0.719], ["O", 0.6469, 0.7738, 0.8431], ["Y", 0.4664, 0.7877, 0.7455], ["Y", 0.3928, 0.8673, 0.8673], ["Y", 0.1342, 0.1191, 0.6827], ["Y", 0.504, 0.6996, 0.935], ["O", 0.1506, 0.3073, 0.6528], ["Y", 0.0574, 0.1761, 0.8049], ["O", 0.235, 0.2583, 0.9035], ["O", 0.6752, 0.3413, 0.6546], ["O", 0.6711, 0.8501, 0.6531], ["Hf", 0.859, 0.5214, 0.6846], ["O", 0.2124, 0.3453, 0.9639], ["N", 0.4845, 0.4072, 0.7672], ["N", 0.1327, 0.7988, 0.9592], ["N", 0.696, 0.8521, 0.9585], ["Hf", 0.3421, 0.064, 0.7322], ["N", 0.8556, 0.68, 0.8421], ["O", 0.1479, 0.7569, 0.7741], ["O", 0.0913, 0.4335, 0.9051], ["O", 0.5051, 0.5129, 0.9634], ["O", 0.8452, 0.177, 0.9634], ["Hf", 0.759, 0.9713, 0.8669], ["O", 0.8133, 0.6338, 0.9627], ["Hf", 0.1485, 0.6316, 0.9382], ["O", 0.8081, 0.1655, 0.6527], ["O", 0.3476, 0.8852, 0.7232], ["Hf", 0.8198, 0.4976, 0.816], ["Hf", 0.9985, 0.782, 0.7467], ["O", 0.0104, 0.5137, 0.6547], ["Y", 0.2074, 0.74, 0.6873], ["N", 0.3376, 0.1644, 0.6555], ["Hf", 0.3974, 0.345, 0.9348], ["Hf", 0.4594, 0.6727, 0.8129], ["Y", 0.671, 0.0472, 0.9325], ["Hf", 0.6032, 0.2261, 0.8746], ["O", 0.6661, 0.9798, 0.7256], ["N", 0.698, 0.2944, 0.7904], ["N", 0.5067, 0.5007, 0.6574], ["Y", 0.0599, 0.4994, 0.7484], ["O", 0.1739, 0.8521, 0.652], ["O", 0.8589, 0.627, 0.9038], ["O", 0.221, 0.7471, 0.9001], ["O", 0.33, 0.6766, 0.6533], ["O", 0.9377, 0.1206, 0.7031], ["Hf", 0.6492, 0.6025, 0.7506], ["Hf", 0.3246, 0.4221, 0.7464], ["O", 0.5791, 0.3684, 0.9077], ["O", 0.8131, 0.0738, 0.7913], ["Hf", 0.6822, 0.3379, 0.7425], ["O", 0.3267, 0.5873, 0.7769], ["N", 0.8515, 0.3389, 0.7205], ["Y", 0.0345, 0.225, 0.9348], ["N", 0.3441, 0.1741, 0.96], ["N", 0.312, 0.2897, 0.7092], ["O", 0.4765, 0.1019, 0.8386], ["O", 0.2341, 0.1668, 0.8279], ["Hf", 0.7685, 0.1499, 0.6969], ["O", 0.9662, 0.482, 0.9613], ["Hf", 0.2856, 0.9031, 0.802], ["N", 0.9708, 0.5076, 0.8471], ["O", 0.9267, 0.9971, 0.84], ["N", 0.5406, 0.1868, 0.714], ["Hf", 0.6558, 0.1018, 0.8087]]}, "definitions": "The barrier for holes is the channel's valence edge less the insulator's, and that for electrons is the insulator's conduction edge less the channel's. By our own rule, the glass's valence edge passes over one filled level for every 20 anions, which in oxides usually puts it 0.2 to 0.7 eV under the highest, and with nitrogen can put it further. Its conduction edge passes over up to as many empty levels that are spread over fewer than ten atoms.", "run_times": ["r²SCAN and HSE06 on the channel's crystal (8 atoms): 8 s on 16 vCPUs (Intel Xeon).", "melt, quench and vibrations of the glass with PET-MAD, 6 runs (101 atoms): 1,711 to 2,421 s each on 4 vCPUs (AMD EPYC).", "r²SCAN relaxation of the glass in the DFT code, 6 runs (101 atoms): 161 to 929 s each on 16 vCPUs (AMD EPYC, Intel Xeon).", "levels of the glass in the DFT code, once with HSE06 and twice with dielectric-dependent PBE0, 6 runs (101 atoms): 604 to 1,437 s each on 16 vCPUs (AMD EPYC, Intel Xeon).", "melt and quench of the insulator on the channel with PET-MAD, 10 runs (274 atoms): 1,039 to 1,547 s each on 16 vCPUs (AMD EPYC).", "r²SCAN relaxation of the stack in the DFT code, 10 runs (370 atoms): 258 to 1,204 s each on 16 vCPUs (Intel Xeon)."]}